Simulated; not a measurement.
{"formula": "AlN", "space_group": "Fm-3m", "property": "point defect", "of": {"defect": "interstitial Al"}, "method": {"name": "r²SCAN supercell at one k-point, searched from several starting structures in PBEsol, corrected for its size, and set against HSE06's band edges", "program": "VASP 6.6.1, with our DFT code for the band edges and the permittivity, and pydefect 0.10.1 for the correction", "known_error": "This sort of defect wasn't checked systematically, but donors' levels deeper than 0.1 eV were 0.4 eV from measured ones on average, and anion vacancies' 0.6 eV; formation energies were 0.5 eV off for Schottky and Frenkel pairs, nearly all in halides, and a like calculation of neutral oxygen vacancies was 0.8 eV off."}, "notes": ["Charges from +3 to −3 were calculated, in a supercell of 78 atoms whose images lie 9.5 Å apart. There, at one mean-value k-point, away from Γ, VASP relaxed twelve defect structures with PBEsol, and then, with r²SCAN, the best at each charge that the defect held. A relaxation stops, often at its first step in the second functional, once it is predicted to gain under 4 meV more in the first or 8 meV in the second, and that gain is counted. One that runs out of steps may have up to 50 meV left. The size correction (after Kumagai and Oba) uses a static permittivity of 17.9.", "Aligned by the mean electrostatic potential, HSE06's valence-band top lies 0.67 eV below r²SCAN's, and its conduction-band bottom 0.14 eV below r²SCAN's, whose gap is 5.53 eV with the supercell's settings. Unless it is said below, a deep level stays put while those edges move, so its depth changes by that edge's shift.", "N₂ is taken as no richer than at 1000 K and 1 bar, and all else is at 0 K.", "The remaining notes are on the crystal's structure and ground state.", "A real form can lie above another if it is made at high pressure or temperature. DFT can also misrank two forms, as r²SCAN puts rutile above anatase, and hcp Co above bcc.", "The gap in r²SCAN is typically 20 to 30% too narrow, by our tests."], "caution": "Some of these results are doubtful; see the notes after them.", "structure": {"cell": {"a": 4.038}, "sites": [["Al", "4a", 0, 0, 0], ["N", "4b", 0.5, 0.5, 0.5]], "relaxed_in": "r²SCAN", "starting_structure": "a calculated one from the Materials Project"}, "values": {"host_band_gap_eV": 6.06, "stable_charges": [3, 2, 1, -1, -2], "further_charges_may_be_stable": true, "transition_levels": [{"charges": "+3/+2", "above_valence_band_eV": 3.08, "below_conduction_band_eV": 2.98}, {"charges": "+2/+1", "above_valence_band_eV": 4.08, "below_conduction_band_eV": 1.97}, {"charges": "+1/-1", "above_valence_band_eV": 5.14, "below_conduction_band_eV": 0.92}, {"charges": "-1/-2", "above_valence_band_eV": 5.94, "below_conduction_band_eV": 0.11}], "formation_energy_with_fermi_level_at_valence_band_top_eV": {"+3": 2.9, "+2": 5.98, "+1": 10.06, "0": 15.26, "-1": 20.34, "-2": 26.29, "-3": 32.46}, "formation_energy_with_fermi_level_in_mid_gap_eV": 11.99, "growth_for_these_energies": {"favours_the_defect": "most", "chemical_potentials_from_elements_at_0_K_eV": {"Al": 0.0}, "in_equilibrium_with": ["elemental Al"]}, "opposite_growth": {"chemical_potentials_from_elements_at_0_K_eV": {"Al": -1.89}, "in_equilibrium_with": ["N₂ gas at 1000 K and 1 bar"], "adds_to_formation_energy_eV": 1.89}, "unpaired_electrons": {"+3": 0, "+2": 1, "+1": 0, "-1": 0, "-2": 1}, "capture_of_a_carrier": {"charge_before": 2, "captures": "hole", "zero_phonon_line_eV": 3.08, "relaxation_energy_eV": null, "mean_phonon_energy_meV": null, "huang_rhys_factor": null, "classical_barrier_to_nonradiative_capture_eV": null, "emission_peak_if_radiative_eV": null, "emission_width_at_300_K_eV": null}}, "ground_state": {"method": "r²SCAN", "program": "our DFT code", "energy_above_hull_meV_per_atom": 169, "magnetic_order": "none"}, "notes_on_the_results": {"notes": ["The level (+1/−1) takes more than one electron at once, but there the charge 0 lies 0.06 eV higher, so near that a negative U isn't shown.", "At a charge of +3, it has 4 N at 1.76 Å. At a charge of +2, with one unpaired electron and 55% of the atoms' spin on two Al, it has 4 N at 1.78 to 2.06 Å and 1 Al at 2.15 Å, and one Al atom has moved 0.9 Å away from it. At a charge of +1, it has 3 N at 1.81 Å and 1 Al at 2.06 Å, and one Al atom has moved 1.0 Å away from it. At a charge of −1, it has 4 N at 1.88 to 2.15 Å and 2 Al at 2.14 Å. At a charge of −2, with one unpaired electron and 68% of the atoms' spin on four Al and two N, it has 4 N at 1.86 to 2.20 Å and 2 Al at 2.15 Å, and 2 Al atoms have moved 0.7 Å away from it.", "At a charge of −3 it or the atoms near it can rearrange, but the best such structure that was found misses being stable by 0.12 eV where it comes nearest: it has 1 N at 1.75 Å, and one N atom has moved 1.4 Å away from it.", "At a charge of +2 the defect can capture a hole from the valence-band top, which frees 3.08 eV. The energy that the atoms then give to phonons is too sensitive to the small forces that were left on the initial structure, so it isn't given, and nor is what follows from it. Any error in HSE06's gap passes into these energies.", "That near the conduction-band bottom, and at so high a charge, (−1/−2) may not lie in the gap at all, given the error of the correction for the cell's size.", "Where this defect's charge is −3, an atom has left its site, or a carrier lies some way off, so the defect has no clear centre. The size correction's point charge is then put at whichever of several places, among the defect's parts, makes the correction largest. One point charge describes so extended a defect only roughly, so that energy and its levels are less sure.", "The size correction reaches 1.9 eV, so the energy at a charge of +3 is less sure. Each charge's spin was chosen at a k-point that splits degenerate levels, and in PBEsol unless another came close there, so a higher one may be the true one. Only the nearest neighbours are listed, so longer bonds may be left out. HSE06 often makes so wide a gap too narrow, by a few tenths of an eV or, in the widest, by over 2 eV, so levels may lie further from one edge or both than is given, and one just inside the true gap may be missed. The edges' error also passes into the formation energies of charged states, and of those with a shallow or localised carrier.", "The remaining notes are on the crystal's structure and ground state.", "The crystal lies 169 meV per atom above another structure of this formula, a measured one (COD 9008860) in space group P6_3mc."]}, "run_times": {"this_property": ["Our DFT code, r²SCAN single point (2 atoms, 8×8×8 k-mesh): 4 s on 4 vCPUs (Intel Xeon).", "Our DFT code, HSE06 single point with band energies (2 atoms, 7×7×7 k-mesh, bands at 1 k-point): 4 s on 16 vCPUs (AMD EPYC).", "Our DFT code, r²SCAN single point with band energies (2 atoms, 10×10×10 k-mesh, bands at 4 k-points): 2 s on 4 vCPUs (AMD EPYC).", "Our DFT code, r²SCAN DFPT Γ-point phonons, permittivity and Born charges with their ground state (2 atoms, 8×8×8 k-mesh, further k-points of its own for the field's response): 5 s on 4 vCPUs (AMD EPYC).", "pydefect, finite-size charge corrections, 18 runs: 2 to 4 s each on 4 vCPUs, summing to 47 s.", "Its runs, timed or not, include those on the perfect crystal, and any on an element, but not those behind its hull of competing phases."]}}